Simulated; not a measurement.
{"reaction": "[Hf(C₆H₄O₂)₂(H₂O)₃] ⇌ [Hf(C₆H₄O₂)₂(OH)(H₂O)₂]⁻ + H⁺", "what": "Loss of a proton from Hf(IV) with 2 × catecholate, at a net charge of 0", "ligand": {"name": "catecholate", "as_a_neutral_molecule": "C₆H₆O₂", "SMILES_without_its_movable_protons,_and_with_its_donors_numbered": "[O-:1]c1ccccc1[O-:2]"}, "about": "An equilibrium in water at 25 °C and infinite dilution, of the sort that decides what wet etches, cleans and polishes dissolve and keep in solution. A complex here has one central atom, and is given in its lowest form found, with whatever number of bound waters that has. Ions and ligands are crossed to fill series, so many of these species would really precipitate, polymerise or react further, or form too slowly to be seen, and none of that is considered.", "series": ["Loss of a proton from M(IV) with 2 × catecholate, at a net charge of 0", "Loss of a proton from Hf(IV) with 2 × L, at a net charge of 0", "Loss of a proton from Hf(IV) with n × catecholate, at a net charge of 0", "Loss of a proton from Hf(IV) with 2 × catecholate, at a net charge of q"], "method": {"solvent": "There are two models of the water, both inside a continuum. The fuller one gives each solute 12 explicit outer waters, beyond any that are bound to its centre. The other has no outer waters. The continuum has no hydrogen bonds, and hydrates small or highly charged ions too weakly, so without outer waters a reaction that neutralises charge is often too favourable by many powers of ten.", "structures": "The learned potential OrbMol-v2, with a cheap continuum and corrections from DFT, searched the number of bound waters, the donors, the protons' places, the shape and the conformation. The lowest forms were then relaxed in B3LYP-D4 by PySCF, in C-PCM water with SMD's radii, with def2-SVP on H to F, def2-TZVP on heavier atoms (less the main groups' f functions), and diffuse functions on N, chalcogens and halogens. They were ranked by their free energy in ωB97M-V, the main method, less 8 kJ/mol for each bound water, which is our estimate of its gain from outer waters. The lowest was given outer waters, as were any close second and any likely form with one or two more bound waters, which may last only among outer ones. The lowest of those was then taken, by that method and the potential's vibrations, or by DFT's own where those were in doubt. It's used in every method. The model with no outer waters uses the form from which that cluster was begun, which needn't be its own lowest. Except under its clusters, a species is described below as it is with no outer waters.", "outer_waters": "The learned potential searched about 250 arrangements of the outer waters on that form, and B3LYP-D4 relaxed the whole of the likeliest cluster in which the solute keeps its protons and ligands. Its vibrations are from one-sided differences of DFT's forces, less the potential's estimate of their anharmonic error. A solute X has the chemical potential of X(H₂O)₁₂, less that of (H₂O)₁₂ at a twelfth of the liquid's concentration. One minimum so stands for the liquid's many arrangements. Bound waters may come off as it relaxes, which leaves more than 12 outer ones, and those further ones are subtracted at water's own chemical potential. The solute's conformation isn't searched again among the waters, so it may keep an inner hydrogen bond that they would really open. A free ligand, or an ion with only water's ligands, usually has the mean of two or three independent searches. Any CCSD(T) value with outer waters is ωB97M-V's, plus what CCSD(T) changes in the reaction without them, in which each proton is for this counted as H₃O⁺ less H₂O. There is none if a species has another form among the waters.", "free_energies": "All methods share the terms for nuclear motion: a rigid rotor with B3LYP-D4's unscaled harmonic vibrations, from differences of its forces, with Grimme's free-rotor entropy for modes under about 100 cm⁻¹. Small imaginary wavenumbers, which waters' nearly free turns often give, count as real. The terms include the spin's multiplicity and the symmetry number, which for a complex and its clusters is that of its donors on the nearest ideal polyhedron, halved if it's chiral and its ligand isn't. A linear complex has the whole molecule's, if that is larger. Other forms, conformers and orbital degeneracy aren't counted. Solutes are at 1 mol/L, and water is the pure liquid.", "stand_ins": "So it searched again, with a closed-shell element standing in for the centre, for the outer waters of [Hf(C₆H₄O₂)₂(H₂O)₃], and for the forms and outer waters of [Hf(C₆H₄O₂)₂(OH)(H₂O)₂]⁻. DFT relaxed both results with the real element, and the second was taken if it was clearly lower or a new form.", "energies": "Final energies are single points by PySCF, in the def2-TZVPD basis with density fitting, in SMD's continuum of water at 25 °C, with SMD18's radii for Br and I and at least 2 Å for each metal. Elements past Kr have def2's scalar-relativistic core potentials, and there is no other relativity, no spin–orbit coupling and no counterpoise correction. The second continuum is C-PCM, with 1.2 times the van der Waals radii (1.32 Å for H, and at least 2.4 Å for metals) and no surface tensions. The values in a vacuum are on the same structures. There most ions with two or more negative charges don't bind their last electrons, which only the basis holds in.", "water": "With outer waters, a water molecule's chemical potential is the step from (H₂O)₁₂ to (H₂O)₁₃, by the means of about 16 searches of each. Without them, it's that of one molecule in the continuum, at 55.34 mol/L.", "protons": "With outer waters, the proton's chemical potential is calculated, as the step from (H₂O)₁₂ to H⁺(H₂O)₁₂. Without them it isn't calculated: its hydration free energy is −1112.5 kJ/mol, which Tissandier and colleagues derived from measurements (as given by Kelly, Cramer and Truhlar, J. Phys. Chem. B 111, 408).", "properties": "Charges, spins and Wiberg's bond orders are of ωB97M-V's orbitals in SMD, in intrinsic atomic orbitals that are built on the free atoms' Hartree–Fock orbitals. The frontier levels are that calculation's too, where the lowest empty one is often a diffuse state, and the dipole is about the centre of mass.", "tests": "Of 464 species that were searched again with twice the starts, 13 came out over 14 kJ/mol lower with outer waters, which is 2.5 powers of ten in a constant, and 13 as much higher. The largest fall was 25 kJ/mol. Of 925 searches of outer waters on ions that had several, 1 ended over 25 kJ/mol above their middle one, or the lower of two. Such a stray is left out, but wouldn't be noticed in a complex with a ligand, which nearly always has only one. In 189 reactions with no outer waters, ωB97M-V/def2-QZVPPD was 2.9 kJ/mol from the main method on average (4.2% of their free energies' mean size). In 189 reactions with no outer waters, ωB97M-V by Psi4 was 0.9 kJ/mol from the main method on average (1.3% of their free energies' mean size).", "runs": "The runs below include those on rival forms, whose warnings needn't apply to the forms that are used."}, "results": [{"model": "with 12 outer waters", "equation": "[Hf(C₆H₄O₂)₂(H₂O)₃] ⇌ [Hf(C₆H₄O₂)₂(OH)(H₂O)₂]⁻ + H⁺", "known_error": "Against 183 pKa values of complexes and oxoacids that were measured, or follow from measured constants, ωB97M-V's values with 12 outer waters were 1.6 powers of ten off on average (26% of their mean size), with a mean error of −0.3. The other methods' average misses were: PBE0-D3(BJ) 2.2, r²SCAN-D4 2.6, CCSD(T) 2.1 (on 81). Between like-charged cases that differ only in the ion or the ligand, the 1548 changes were off by 55% of their measured mean size, and 90% of the 1221 of a power of ten or more had the right sign. Within one oxidation state, the 563 changes were off by 80% of their measured mean size, and 85% of the 362 of a power of ten or more had the right sign. The check of ωB97M-V, whose marks were 2 powers of ten, 50% and 85%, was missed. For the 50 with this case's charges, the mean error was −1.0, with a standard deviation of 2.2. Too few have this ion or this ligand to give an error for those.", "scatter": "Independent searches of one solute's outer waters scatter by about 6 kJ/mol, which here is a standard deviation of about 1.4 in the value.", "pKa": {"ωB97M-V": 4.9, "PBE0-D3(BJ)": 4.9, "r²SCAN-D4": 3.9}, "agreement": "The 3 methods agree in sign, and span 1.0, or 20% of ωB97M-V's value. They share the structures and the model of the water, whose errors aren't in that spread."}, {"model": "with no outer waters", "equation": "[Hf(C₆H₄O₂)₂(H₂O)₃] ⇌ [Hf(C₆H₄O₂)₂(OH)(H₂O)₂]⁻ + H⁺", "known_error": "Against 184 pKa values of complexes and oxoacids that were measured, or follow from measured constants, ωB97M-V's values with no outer waters were 3.7 powers of ten off on average (61% of their mean size), with a mean error of −1.6. The other methods' average misses were: PBE0-D3(BJ) 3.7, r²SCAN-D4 3.6, LC-ωPBE-D3(BJ) 3.8, CCSD(T) 4.3 (on 98). Between like-charged cases that differ only in the ion or the ligand, the 1583 changes were off by 91% of their measured mean size, and 87% of the 1256 of a power of ten or more had the right sign. Within one oxidation state, the 564 changes were off by 118% of their measured mean size, and 85% of the 363 of a power of ten or more had the right sign. The check of ωB97M-V, whose marks were 2 powers of ten, 50% and 85%, was missed. For the 51 with this case's charges, the mean error was −1.4, with a standard deviation of 3.9. Too few have this ion or this ligand to give an error for those.", "pKa": {"ωB97M-V": 2.0, "PBE0-D3(BJ)": 4.5, "r²SCAN-D4": 3.2, "LC-ωPBE-D3(BJ)": 4.7}, "agreement": "The 4 methods agree in sign, and span 2.7, or 135% of ωB97M-V's value. They share the structures and the model of the water, whose errors aren't in that spread.", "in_another_continuum": {"ωB97M-V in C-PCM": 0.7}}], "free_energy's_parts_kJ_per_mol": {"ωB97M-V energy in a vacuum": 1275.4, "ωB97M-V SMD solvation": -98.7, "the protons' cited hydration": -1112.5, "B3LYP-D4 nuclear motion, with spin and symmetry": -52.6, "total with no outer waters": 11.6, "ωB97M-V change to the model with outer waters": 16.5, "total with 12 outer waters": 28.1}, "species": [{"species": "[Hf(C₆H₄O₂)₂(H₂O)₃]", "spin": "singlet", "coordination_number": 7, "shape": "distorted pentagonal bipyramidal", "opposite_each_other": ["H₂O and phenolic O of C₆H₄O₂"], "bonds_to_the_centre": [{"donor": "phenolic O of C₆H₄O₂", "B3LYP-D4_lengths_Å": [2.058, 2.103, 2.111, 2.16], "ωB97M-V_bond_orders": [0.7, 0.63, 0.62, 0.53]}, {"donor": "H₂O", "B3LYP-D4_lengths_Å": [2.27, 2.276, 2.291], "ωB97M-V_bond_orders": [0.36, 0.34, 0.34]}], "ωB97M-V_charges_e": {"Hf": 1.74, "C₆H₄O₂, on average": -1.18, "H₂O, on average": 0.21}, "most_positive_proton": {"on": "O", "ωB97M-V_charge_e": 0.447, "B3LYP-D4_bond_length_Å": 0.972}, "ωB97M-V_levels_eV": {"highest filled": -7.624, "lowest empty": 0.594}, "ωB97M-V_dipole_D": 17.25, "ωB97M-V_SMD_solvation_energy_kJ_per_mol": -226.2, "B3LYP-D4_zero_point_energy_kJ_per_mol": 647.0, "symmetry_number": 1, "searched": {"relaxations by the learned potential": 264, "constitutions ranked by DFT": 32, "forms that DFT began to relax": 9}, "other_forms": [{"form": "[Hf(C₆H₄O₂)(C₆H₅O₂)(OH)(H₂O)₂]", "spin": "singlet", "shape": "pentagonal bipyramidal", "donors": {"phenolic OH of C₆H₅O₂": 1, "phenolic O of C₆H₅O₂": 1, "phenolic O of C₆H₄O₂": 2, "H₂O": 2, "OH": 1}, "the_ligands'_movable_protons_are_on": {"phenolic O, bound to the centre": 1}, "free_energy_above_it_with_no_outer_waters_kJ_per_mol": {"ωB97M-V": 2.8, "PBE0-D3(BJ)": 4.4, "r²SCAN-D4": 6.5, "LC-ωPBE-D3(BJ)": 0.7}}, {"form": "[Hf(C₆H₄O₂)(C₆H₅O₂)(OH)(H₂O)₃]", "spin": "singlet", "shape": "pentagonal bipyramidal", "donors": {"phenolic O of C₆H₅O₂": 1, "phenolic O of C₆H₄O₂": 2, "OH": 1, "H₂O": 3}, "the_ligands'_movable_protons_are_on": {"phenolic O": 1}, "free_energy_above_it_with_no_outer_waters_kJ_per_mol": {"ωB97M-V": 12.2, "PBE0-D3(BJ)": 11.8, "r²SCAN-D4": 11.5, "LC-ωPBE-D3(BJ)": 12.7}}], "B3LYP-D4_harmonic_wavenumbers_cm⁻¹": "20 28 43 62 76 101 109 126 139 146 154 167 201 212 218 240 253 258 263 267 278 281 298 322 328 331 339 349 467 467 485 522 530 542 552 570 582 583 584 604 612 626 644 757 759 764 764 816 826 872 874 874 878 945 946 986 988 1036 1037 1105 1105 1143 1144 1216 1220 1276 1283 1286 1292 1369 1374 1477 1477 1511 1515 1536 1537 1564 1620 1626 1628 1630 3167 3168 3175 3175 3182 3183 3192 3192 3739 3742 3743 3816 3830 3830", "B3LYP-D4_atoms_Å": "Hf 0.000 0.000 0.000; O -1.182 -1.796 0.204; C -1.191 -2.332 1.434; C -1.827 -3.529 1.782; C -1.772 -3.990 3.108; C -1.086 -3.263 4.085; C -0.442 -2.060 3.748; C -0.494 -1.596 2.434; O 0.083 -0.448 2.007; H -2.363 -4.093 1.013; H -2.271 -4.926 3.372; H -1.046 -3.628 5.115; H 0.098 -1.479 4.501; O -0.131 2.064 0.385; C 1.007 2.785 0.329; C 1.093 4.158 0.564; C 2.341 4.799 0.472; C 3.488 4.069 0.147; C 3.408 2.686 -0.091; C 2.171 2.044 -0.001; O 1.971 0.727 -0.205; H 0.189 4.719 0.817; H 2.409 5.874 0.656; H 4.456 4.573 0.076; H 4.299 2.105 -0.345; O -0.205 -0.029 -2.267; O 1.410 -1.747 -0.458; O -2.165 0.620 -0.279; H -1.050 -0.271 -2.681; H 0.496 -0.443 -2.799; H 1.031 -2.559 -0.832; H 2.239 -1.562 -0.929; H -2.399 1.468 -0.691; H -2.807 -0.045 -0.576", "forms_compared_with_outer_waters": {"about": "Each is from its own search, and as DFT left it. Their free energies are by ωB97M-V and the learned potential's vibrations, and are unsure by about 10 kJ/mol. ", "forms": [{"form": "[Hf(C₆H₄O₂)₂(H₂O)₃]", "spin": "singlet", "shape": "pentagonal bipyramidal", "donors": {"phenolic O of C₆H₄O₂": 4, "H₂O": 3}, "free_energy_kJ_per_mol": 0}, {"form": "[Hf(C₆H₄O₂)₂(H₂O)₄]", "spin": "singlet", "shape": "square antiprismatic", "donors": {"phenolic O of C₆H₄O₂": 4, "H₂O": 4}, "free_energy_kJ_per_mol": 17}, {"form": "[Hf(C₆H₄O₂)(C₆H₅O₂)(OH)(H₂O)₂]", "spin": "singlet", "shape": "pentagonal bipyramidal", "donors": {"phenolic OH of C₆H₅O₂": 1, "phenolic O of C₆H₅O₂": 1, "phenolic O of C₆H₄O₂": 2, "H₂O": 2, "OH": 1}, "the_ligands'_movable_protons_are_on": {"phenolic O, bound to the centre": 1}, "free_energy_kJ_per_mol": 25}, {"form": "[Hf(C₆H₄O₂)(C₆H₅O₂)(OH)(H₂O)₃]", "spin": "singlet", "shape": "pentagonal bipyramidal", "donors": {"phenolic O of C₆H₅O₂": 1, "phenolic O of C₆H₄O₂": 2, "OH": 1, "H₂O": 3}, "the_ligands'_movable_protons_are_on": {"phenolic O": 1}, "free_energy_kJ_per_mol": 37}]}, "its_clusters_with_outer_waters": [{"hydrogen_bonds_given_to_the_outer_waters": 6, "hydrogen_bonds_taken_from_them": 6, "ωB97M-V_charge_on_them_e": 0.07, "B3LYP-D4_bonds_to_the_centre_Å": {"phenolic O of C₆H₄O₂": [2.082, 2.132, 2.148, 2.208], "H₂O": [2.181, 2.236, 2.267]}, "ωB97M-V_chemical_potential_less_that_with_no_outer_waters_kJ_per_mol": -57.2}], "the_first_cluster's_B3LYP-D4_atoms_Å": "Hf 0.000 0.000 0.000; O -1.503 -1.614 0.107; C -1.931 -1.918 1.347; C -2.910 -2.871 1.634; C -3.302 -3.087 2.966; C -2.719 -2.355 4.004; C -1.730 -1.394 3.725; C -1.333 -1.179 2.403; O -0.411 -0.272 2.023; H -3.366 -3.433 0.815; H -4.070 -3.832 3.187; H -3.030 -2.523 5.038; H -1.266 -0.813 4.525; O 0.109 2.112 0.372; C 1.309 2.640 0.700; C 1.518 3.971 1.064; C 2.819 4.399 1.380; C 3.890 3.501 1.330; C 3.681 2.159 0.969; C 2.390 1.731 0.657; O 2.056 0.470 0.312; H 0.671 4.661 1.096; H 2.990 5.440 1.665; H 4.900 3.840 1.576; H 4.510 1.449 0.932; O 0.143 -0.114 -2.173; O 1.166 -1.940 -0.126; O -1.951 0.926 -0.579; H -0.660 -0.129 -2.786; H 0.924 -0.528 -2.644; H 0.707 -2.672 -0.611; H 2.099 -1.911 -0.436; H -1.963 1.819 -0.996; H -2.620 0.352 -1.025; O -3.573 -1.030 -1.548; H -2.888 -1.480 -0.998; H -4.307 -0.832 -0.915; O -3.836 0.826 2.412; H -3.293 0.112 2.796; H -4.422 1.104 3.134; O -2.982 4.792 0.442; H -2.678 4.124 1.113; H -3.931 4.630 0.335; O -0.543 -3.690 -1.291; H -1.107 -2.995 -0.866; H -0.637 -3.544 -2.244; O 0.928 1.313 3.825; H 0.435 0.739 3.191; H 1.301 2.014 3.269; O -2.301 2.597 -3.881; H -1.946 2.950 -3.031; H -1.755 3.000 -4.572; O -1.979 -0.119 -3.708; H -2.137 0.853 -3.811; H -2.674 -0.428 -3.091; O 3.654 -1.182 -0.981; H 4.515 -1.399 -0.597; H 3.265 -0.441 -0.443; O -1.925 2.921 2.104; H -2.558 2.176 2.187; H -1.211 2.591 1.511; O -1.440 3.490 -1.428; H -0.726 3.174 -0.827; H -2.032 4.032 -0.851; O 2.292 -1.125 -3.360; H 2.159 -2.031 -3.677; H 2.909 -1.208 -2.595; O -5.392 -0.376 0.409; H -4.853 0.061 1.109; H -6.036 0.295 0.137"}, {"species": "[Hf(C₆H₄O₂)₂(OH)(H₂O)₂]⁻", "spin": "singlet", "coordination_number": 7, "shape": "pentagonal bipyramidal", "opposite_each_other": ["H₂O and OH"], "bonds_to_the_centre": [{"donor": "phenolic O of C₆H₄O₂", "B3LYP-D4_lengths_Å": [2.138, 2.14, 2.161, 2.164], "ωB97M-V_bond_orders": [0.57, 0.56, 0.54, 0.54]}, {"donor": "OH", "B3LYP-D4_lengths_Å": [2.027], "ωB97M-V_bond_orders": [0.81]}, {"donor": "H₂O", "B3LYP-D4_lengths_Å": [2.33, 2.335], "ωB97M-V_bond_orders": [0.31, 0.29]}], "ωB97M-V_charges_e": {"Hf": 1.68, "C₆H₄O₂, on average": -1.26, "H₂O, on average": 0.17, "OH": -0.5}, "most_positive_proton": {"on": "O", "ωB97M-V_charge_e": 0.438, "B3LYP-D4_bond_length_Å": 0.971}, "ωB97M-V_levels_eV": {"highest filled": -7.41, "lowest empty": 0.727}, "ωB97M-V_dipole_D": 12.61, "ωB97M-V_SMD_solvation_energy_kJ_per_mol": -324.9, "B3LYP-D4_zero_point_energy_kJ_per_mol": 612.9, "symmetry_number": 1, "searched": {"relaxations by the learned potential": 528, "constitutions ranked by DFT": 62, "forms that DFT began to relax": 18}, "other_forms": [{"form": "[Hf(C₆H₄O₂)₂(OH)(H₂O)]⁻", "spin": "singlet", "shape": "octahedral", "donors": {"phenolic O of C₆H₄O₂": 4, "H₂O": 1, "OH": 1}, "free_energy_above_it_with_no_outer_waters_kJ_per_mol": {"ωB97M-V": -0.1, "PBE0-D3(BJ)": -6.1, "r²SCAN-D4": 1.0, "LC-ωPBE-D3(BJ)": -5.5}}, {"form": "[Hf(C₆H₄O₂)(C₆H₅O₂)(OH)₂(H₂O)]⁻", "spin": "singlet", "shape": "octahedral", "donors": {"phenolic O of C₆H₅O₂": 1, "phenolic O of C₆H₄O₂": 2, "OH": 2, "H₂O": 1}, "the_ligands'_movable_protons_are_on": {"phenolic O": 1}, "free_energy_above_it_with_no_outer_waters_kJ_per_mol": {"ωB97M-V": 11.2, "PBE0-D3(BJ)": 5.0, "r²SCAN-D4": 10.8, "LC-ωPBE-D3(BJ)": 7.5}}], "B3LYP-D4_harmonic_wavenumbers_cm⁻¹": "13 24 59 62 70 106 108 122 143 145 156 168 175 206 210 222 228 251 252 254 270 292 312 331 333 370 458 467 469 481 505 514 536 546 554 583 584 585 608 610 617 634 753 754 763 764 817 829 868 868 877 881 938 938 979 980 1036 1036 1104 1104 1142 1142 1227 1229 1282 1286 1287 1294 1375 1375 1474 1475 1514 1516 1520 1566 1622 1622 1622 1623 3162 3162 3169 3169 3177 3177 3187 3188 3743 3746 3825 3826 3829", "B3LYP-D4_atoms_Å": "Hf 0.000 0.000 0.000; O 0.434 -2.076 0.288; C -0.583 -2.911 0.555; C -0.451 -4.289 0.754; C -1.589 -5.067 1.033; C -2.849 -4.469 1.115; C -2.991 -3.084 0.917; C -1.866 -2.303 0.636; O -1.882 -0.978 0.430; H 0.541 -4.747 0.688; H -1.481 -6.145 1.187; H -3.732 -5.077 1.333; H -3.973 -2.606 0.978; O 0.785 2.009 0.137; C 2.112 2.168 0.026; C 2.776 3.399 0.054; C 4.175 3.441 -0.078; C 4.905 2.259 -0.236; C 4.246 1.017 -0.261; C 2.855 0.966 -0.131; O 2.127 -0.163 -0.136; H 2.195 4.318 0.177; H 4.691 4.405 -0.058; H 5.993 2.296 -0.340; H 4.807 0.086 -0.383; O -1.722 1.554 0.218; O 0.165 0.171 2.323; O -0.326 -0.027 -2.000; H 0.245 0.469 -2.604; H -2.479 1.225 0.729; H 0.249 1.058 2.711; H -1.449 2.400 0.607; H -0.493 -0.299 2.860", "forms_compared_with_outer_waters": {"about": "Each is from its own search, and as DFT left it. Their free energies are by ωB97M-V and the learned potential's vibrations, and are unsure by about 10 kJ/mol. ", "forms": [{"form": "[Hf(C₆H₄O₂)₂(OH)(H₂O)₂]⁻", "spin": "singlet", "shape": "pentagonal bipyramidal", "donors": {"phenolic O of C₆H₄O₂": 4, "H₂O": 2, "OH": 1}, "free_energy_kJ_per_mol": 0}, {"form": "[Hf(C₆H₄O₂)(C₆H₅O₂)(OH)₂(H₂O)]⁻", "spin": "singlet", "shape": "octahedral", "donors": {"phenolic O of C₆H₅O₂": 1, "phenolic O of C₆H₄O₂": 2, "OH": 2, "H₂O": 1}, "the_ligands'_movable_protons_are_on": {"phenolic O": 1}, "free_energy_kJ_per_mol": 36}]}, "its_clusters_with_outer_waters": [{"hydrogen_bonds_given_to_the_outer_waters": 5, "hydrogen_bonds_taken_from_them": 8, "ωB97M-V_charge_on_them_e": -0.25, "B3LYP-D4_bonds_to_the_centre_Å": {"phenolic O of C₆H₄O₂": [2.139, 2.142, 2.199, 2.209], "OH": [2.053], "H₂O": [2.257, 2.291]}, "ωB97M-V_chemical_potential_less_that_with_no_outer_waters_kJ_per_mol": -47.8}], "the_first_cluster's_B3LYP-D4_atoms_Å": "Hf 0.000 0.000 0.000; O 0.225 -2.127 0.124; C -0.872 -2.902 0.181; C -0.873 -4.294 0.056; C -2.092 -4.992 0.101; C -3.297 -4.306 0.270; C -3.303 -2.906 0.401; C -2.093 -2.209 0.357; O -1.973 -0.870 0.478; H 0.072 -4.824 -0.086; H -2.091 -6.080 -0.002; H -4.242 -4.854 0.299; H -4.237 -2.355 0.535; O 1.082 1.910 -0.132; C 2.326 1.884 -0.659; C 3.108 3.016 -0.889; C 4.387 2.868 -1.451; C 4.870 1.597 -1.775; C 4.085 0.454 -1.544; C 2.811 0.596 -0.985; O 1.969 -0.419 -0.725; H 2.714 4.003 -0.631; H 5.003 3.752 -1.634; H 5.866 1.484 -2.212; H 4.457 -0.542 -1.794; O -1.353 1.638 0.762; O 0.645 0.010 2.199; O -0.706 0.152 -1.921; H -0.119 0.571 -2.585; H -2.327 1.558 0.671; H 0.921 0.921 2.486; H -1.156 2.511 1.190; H -0.136 -0.232 2.761; O 0.205 -3.608 -3.494; H -0.561 -3.041 -3.255; H 0.968 -3.252 -2.984; O -3.932 0.888 0.179; H -4.593 0.857 0.885; H -3.370 0.073 0.287; O 2.470 -3.537 0.656; H 3.136 -2.918 0.988; H 1.663 -2.979 0.497; O -0.351 3.535 -1.783; H 0.115 2.960 -1.123; H -1.241 3.127 -1.877; O -2.021 -1.983 -2.907; H -2.454 -2.372 -2.131; H -1.553 -1.180 -2.548; O -1.782 -0.658 3.240; H -2.027 -0.665 2.285; H -2.234 0.116 3.610; O 2.479 -2.687 -2.144; H 2.278 -1.826 -1.696; H 2.624 -3.275 -1.379; O -0.498 5.656 -0.080; H -1.225 6.248 -0.324; H -0.487 4.952 -0.780; O 0.856 1.782 -3.679; H 0.500 2.513 -3.127; H 1.768 1.671 -3.367; O -0.989 4.002 2.010; H -0.853 4.686 1.302; H -1.784 4.270 2.494; O -2.693 1.996 -2.205; H -2.032 1.262 -2.123; H -3.290 1.839 -1.451; O 1.396 2.603 2.478; H 0.601 3.149 2.637; H 1.358 2.481 1.497"}], "run_times": ["a search by a learned potential (OrbMol-v2, with a cheap continuum), with single points and forces by B3LYP-D4 in C-PCM water in PySCF, 2 runs (42 to 43 atoms): 2,695 to 2,831 s each on 16 vCPUs (AMD EPYC).", "relaxation of the likeliest forms by B3LYP-D4 in C-PCM water, in PySCF, 3 runs (36 to 40 atoms): 1,620 to 2,880 s each on 16 vCPUs (AMD EPYC).", "a search by a learned potential (OrbMol-v2, with a cheap continuum), with single points by B3LYP-D4 in C-PCM water in PySCF (3 atoms): 18 s on 8 vCPUs (AMD EPYC).", "relaxation of the likeliest forms by B3LYP-D4 in C-PCM water, in PySCF (3 atoms): 17 s on 4 vCPUs (AMD EPYC).", "vibrations by B3LYP-D4 in C-PCM water, in PySCF (3 atoms): 5 s on 4 vCPUs (AMD EPYC).", "def2-TZVPD single points in PySCF, in four functionals in SMD water, and in ωB97M-V also in C-PCM and a vacuum (3 atoms): 11 s on 4 vCPUs (AMD EPYC).", "def2-TZVPD single points in PySCF, in four functionals in SMD water, and in ωB97M-V also in C-PCM and a vacuum, 9 runs (33 to 37 atoms): 812 to 1,473 s each on 16 vCPUs (AMD EPYC, Intel Xeon).", "vibrations by B3LYP-D4 in C-PCM water, in PySCF, 5 runs (33 to 37 atoms): 1,328 to 3,173 s each on 32 vCPUs (AMD EPYC, Intel Xeon).", "a search for forms with more bound waters by a learned potential (OrbMol-v2, with a cheap continuum), with single points by B3LYP-D4 in C-PCM water in PySCF, 2 runs (36 to 37 atoms): 131 to 132 s each on 16 vCPUs (AMD EPYC, Intel Xeon).", "a search of outer waters by a learned potential (OrbMol-v2, with a cheap continuum), 6 runs (69 to 73 atoms): 1,042 to 2,327 s each on 32 vCPUs (AMD EPYC, Intel Xeon).", "relaxation with outer waters by B3LYP-D4 in C-PCM water, in PySCF, 12 runs (69 to 73 atoms): 1,063 to 2,706 s each on 32 vCPUs (AMD EPYC, Intel Xeon).", "a search of outer waters by a learned potential (OrbMol-v2, with a cheap continuum), with a closed-shell stand-in for the centre, 6 runs (69 to 73 atoms): 1,865 to 3,192 s each on 32 vCPUs (AMD EPYC).", "def2-TZVPD single points in PySCF, in three functionals in SMD water, 6 runs (69 to 73 atoms): 902 to 1,959 s each on 60 vCPUs (AMD EPYC, Intel Xeon).", "vibrations with outer waters by B3LYP-D4 in C-PCM water, in PySCF, 10 runs (69 to 70 atoms): 2,655 to 8,417 s each on 32 vCPUs (AMD EPYC, Intel Xeon).", "a search by a learned potential (OrbMol-v2, with a cheap continuum and a closed-shell stand-in for the centre), with single points and forces by B3LYP-D4 in C-PCM water in PySCF (42 atoms): 2,111 s on 16 vCPUs (AMD EPYC).", "def2-TZVPD single points in PySCF, in four functionals in SMD water, and in ωB97M-V also in C-PCM and a vacuum (30 atoms): 1,303 s on 8 vCPUs (AMD EPYC).", "vibrations by B3LYP-D4 in C-PCM water, in PySCF (30 atoms): 1,947 s on 16 vCPUs (Intel Xeon)."]}